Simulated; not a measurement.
{"formula": "TlAgBaF6", "space_group": "P312", "property": "spin–orbit splittings at the band edges", "method": {"name": "r²SCAN with spin–orbit coupling", "program": "dft", "known_error": "In our tests on 11 semiconductors with no atom heavier than tellurium, r²SCAN's split-off energies were typically 5% under the measured ones (in Carrier and Wei, arXiv:cond-mat/0403409), while its gaps are usually too narrow, and its spin splittings have had only one test against measurement (Sakano et al., arXiv:1205.3005)."}, "notes": ["The bands, and so the gap, were made self-consistent with spin–orbit coupling, with no atom moved.", "Coordinates of k are in the reciprocal axes of the conventional cell.", "The remaining notes are on the crystal's structure and ground state.", "r²SCAN puts Cu's and Ag's filled d levels too high, so such a compound's gap is typically 1 to 2 eV too narrow, and can close."], "structure": {"cell": {"a": 6.034, "c": 5.486}, "sites": [["Tl", "1a", 0, 0, 0], ["Ag", "1c", "1/3", "2/3", 0], ["Ba", "1f", "2/3", "1/3", 0.5], ["F", "6l", 0.2998, 0.0013, 0.779]], "relaxed_in": "r²SCAN", "starting_structure": "a calculated one from the Alexandria database"}, "values": {"r²SCAN_gap_without_the_coupling_eV": 1.81, "r²SCAN_gap_with_the_coupling_eV": 1.73, "valence_top_at": "near k = (0.67, −0.33, 0.17)", "conduction_bottom_at": "Γ", "valence_spin_splitting_meV": 52, "conduction_spin_splitting_meV": 0, "conduction_spin_splitting_coefficient_α_eV_Å": "under 0.05"}, "ground_state": {"method": "r²SCAN", "program": "dft", "energy_above_hull_meV_per_atom": 78, "magnetic_order": "none"}, "notes_on_the_results": {"notes": ["Without the coupling, neither edge is a threefold level that lies clear of the other bands, so no split-off energy is given.", "Spins at the valence edge: the band's two branches lie 52 meV apart, with their spins along [0 0 1]. The edge is a valley away from the k-points at which time reversal makes them meet, so it has no linear coefficient. Of such points the band comes nearest to the edge at A, 20 meV lower, near which its branches part by 2αk, with α of 0.05 eV Å along [0 0 1] and next to nothing across it.", "Spins at the conduction edge: the band's two branches lie within 1 meV of each other. Near Γ they have no splitting that is linear in k, or one with a coefficient under 0.05 eV Å."]}, "run_times": {"this_property": ["r²SCAN+SOC single point with band energies (9 atoms, 80 k-points, with a search for the band edges over many further k-points): 16 s on 16 vCPUs (Intel Xeon)."]}}